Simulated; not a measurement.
{"material": "amorphous Hf₅₈Y₃₃Si₉ oxynitride with 22% N", "nominal_atomic_percent": {"Hf": 21.86, "N": 13.71, "O": 48.6, "Si": 3.39, "Y": 12.44}, "how_its_cells_were_made": "The learned potential PET-MAD-S 1.6 cooled 6 melts of about 100 atoms (starting temperature 4300 to 4500 K) at 95 to 99 K/ps, with its pressure corrected to DFT's, to 45% of their starting temperature, and then to 300 K in a few ps. VASP, in r²SCAN+rVV10 without spin, then relaxed each glass's atoms and volume at 0 K. Springs kept the hot anions from pairing. So fast a quench leaves more disorder than a real glass has, and the composition may really crystallise or unmix.", "cells": 6, "density": {"method": "The volume that VASP's r²SCAN+rVV10 gave after the learned potential's quench.", "known_error": "It was 4% from the measured density (root mean square) in 45 oxide glasses and dense films.", "g_per_cm3": 7.71}, "thermal_conductivity": {"method": "Calculated by the harmonic theory of Allen and Feldman, in r²SCAN+rVV10 without spin, by our plane-wave PAW DFT code. That relaxed each cell's atoms again at its volume, to 0.003 eV/Å, and found its force constants by perturbation theory, at 500 eV and Γ. They were interpolated to 4×4×4 wavevectors, with the long-ranged forces of the Born charges. A mode's diffusivity sums its couplings to the others by the heat flux, and we gave that sum's delta function a Gaussian's standard deviation of 1.1 meV, which is four spacings of the lower half of the modes. The modes have Bose–Einstein statistics, and the structure is frozen at every temperature. Anharmonicity, the long free paths of sound waves, any electrons' heat and a film's interfaces are left out.", "known_error": "It usually reads low, and it failed its check on films. For about 55 bulk oxide glasses at room temperature, it gave a median 0.8 of the measured value, and 0.65 to 1.1 for eight in ten. About a quarter of those were measured as diffusivities, which we multiplied by our own heat capacities. For 19 oxide and nitride films the median was 0.8 too, but that range was 0.5 to 1.6, and it predicted the changes between one laboratory's films no better than assuming none. In–Zn and In–Ga–Zn oxides read 0.45 to 0.75, and no oxide of Hf or Zr could be checked. Other temperatures are nearly unchecked, and the cold values can be much lower still, as Si₃N₄'s was at 100 K.", "numerical_tests": "In tests on three to fourteen oxide cells each, other k-points, a higher cutoff or HSE06 moved the value at 300 K by under 2%. Twice the atoms moved Al₂O₃'s by 2%, and SiO₂'s by −1 ± 8%. VASP's force constants, with our own sum, agreed within 3% in two cells.", "cautions": ["Some of these results are doubtful; see the notes after them."], "at_300_k_w_per_m_k": 0.802, "its_standard_error_over_the_cells": 0.01, "by_cell_at_300_k_w_per_m_k": {"1": 0.768, "2": 0.804, "3": 0.841, "4": 0.765, "5": 0.812, "6": 0.821}, "thermal_diffusivity_at_300_k_mm2_per_s": 0.335, "by_temperature_w_per_m_k": {"100 K": 0.413, "150 K": 0.561, "200 K": 0.67, "250 K": 0.747, "300 K": 0.802, "400 K": 0.869, "500 K": 0.907, "600 K": 0.929}, "notes_on_the_results": {"cautions": ["In cell 6, some interpolated modes away from Γ are imaginary, and are left out."]}}, "minimum_thermal_conductivity": {"method": "Cahill and Pohl's formula, for comparison, with the speeds of sound from Voigt's averages of VASP's r²SCAN+rVV10 elastic constants. For those a learned potential proposed how the ions follow a strain.", "known_error": "For about 75 oxides and nitrides, the value at 300 K was a median 1.0 times the measured one, and 0.7 to 1.6 for eight in ten. Such cells' Young's moduli average about a fifth under the measured ones, so the speeds are probably a tenth low.", "longitudinal_and_transverse_speeds_km_per_s": [4.95, 2.56], "at_300_k_w_per_m_k": 0.91, "at_high_temperature_w_per_m_k": 1.0}, "thermodynamics": {"method": "Our harmonic sums over the same r²SCAN+rVV10 modes of our DFT code, at constant volume.", "known_error": "They weren't checked against measurements. They leave out anharmonicity, expansion, the glass transition and the configurational entropy.", "heat_capacity_j_per_g_k": {"100 K": 0.133, "150 K": 0.197, "200 K": 0.246, "250 K": 0.283, "300 K": 0.31, "400 K": 0.345, "500 K": 0.365, "600 K": 0.377}, "vibrational_entropy_at_300_k_j_per_k_and_mole_of_atoms": 20.4, "zero_point_energy_mev_per_atom": 68.1}, "vibrations": {"method": "Our sums over the same harmonic r²SCAN+rVV10 modes and Allen–Feldman diffusivities of our DFT code, with the cells pooled. A participation ratio is 1 where all atoms share a mode's energy equally.", "known_error": "They weren't checked against measurements. In four cells of various glasses, VASP's wavenumbers agreed within about 5 cm⁻¹ (root mean square). So small a cell describes the lowest band poorly, and overstates a localised mode's participation ratio.", "columns": ["per cent of the modes", "their mean diffusivity in mm²/s", "per cent of the conductivity at 300 K", "their mean participation ratio at Γ", "per cent of the infrared intensity at Γ, by the Born charges of every cell"], "by_wavenumber_per_cm": {"0 to 100": [9.8, 0.557, 21.4, 0.23, 1.0], "100 to 200": [20.2, 0.38, 28.9, 0.29, 5.0], "200 to 300": [15.5, 0.267, 14.5, 0.35, 18.1], "300 to 400": [13.4, 0.289, 12.1, 0.32, 24.6], "400 to 500": [13.2, 0.296, 10.6, 0.3, 18.9], "500 to 600": [11.6, 0.276, 7.3, 0.29, 14.3], "600 to 700": [7.2, 0.276, 3.8, 0.24, 6.8], "700 to 800": [4.3, 0.138, 0.9, 0.11, 3.3], "800 to 900": [2.9, 0.083, 0.3, 0.06, 4.1], "900 to 1000": [1.5, 0.068, 0.1, 0.04, 3.1], "1000 to 1100": [0.4, 0.045, 0.0, 0.02, 0.9]}}, "dielectric_response": {"method": "Perturbation theory in r²SCAN+rVV10 by our DFT code, on a shifted 2×2×2 mesh, with the ions' part from the harmonic modes at Γ. One soft mode can dominate that part in a cell, so these are medians over every cell.", "known_error": "These weren't themselves checked against measurements. In 356 oxide cells both constants were a median 2% above those of a method in VASP, whose static constant erred by about 25% against measured oxides. That one was 1.6 to 1.8 times too high for five of nine films with much La or Zr, and only 0.4 to 0.6 of the four highest measured constants, those of Nb₂O₅, SrTa₂O₆, LaLuO₃ and a bismuth borate.", "electronic_dielectric_constant": 4.64, "static_dielectric_constant": 21.0, "mean_born_charges_e": {"Hf": 4.72, "N": -2.99, "O": -2.5, "Si": 3.22, "Y": 3.89}}, "run_times": ["r²SCAN+rVV10 relaxation, perturbation theory with a field and Allen–Feldman sums in our DFT code, 6 runs (98 to 101 atoms): 714 to 1,130 s each on 16 vCPUs (AMD EPYC)."]}